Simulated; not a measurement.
{"property": "migration barrier of a dopant or an impurity", "host": "BN", "host_structure": "zinc-blende", "guest": "Mn", "defect": "interstitial Mn", "charge": 0, "unpaired_electrons": 1, "choice_of_charge": "A rough first look in r²SCAN tried the charges +3, +2, +1 and 0. This one was taken as the lowest of those over part of the gap. It needn't be the stable one at a given Fermi level.", "definition": "The highest point of the lowest path that was found on which the guest can travel without end in at least one direction, counted from the defect's lowest form (a form is a relaxed local minimum), at a fixed charge and spin. As for diffusion in equilibrium, the path needn't pass through that form, though a guest that starts there has to get out of it first. The guest may take a host atom's site while that atom stays beside it (within 3.3 Å for the lowest form, unless the path has a lower one, and about 4.7 Å on the way, or 0.3 Å more in the larger cell). It leaves out the energy to form the defect, and any trapping at others.", "method": "Plane-wave PAW DFT in our DFT code, on the host's r²SCAN lattice, with the supercell fixed and all atoms free. Forms were relaxed from many starts and joined by climbing-image elastic bands, in r²SCAN at 420 eV, in 128 sites with one mean-value k-point. The search then went on from its low forms and hops in 432 sites with the Γ point. In all it took 183 relaxations and 170 bands in r²SCAN. r²SCAN's barrier is from single points on the deciding structures, at 520 eV with one mean-value k-point. HSE06's adds to each of those the change from r²SCAN to HSE06 in the 128-site cell, where both relaxed the forms and the bands. HSE06 had no search of its own. The number of unpaired electrons was held, and a path on which it changes could be lower. There is no zero-point, thermal, spin–orbit or added dispersion term.", "known_errors": "Against measured barriers of interstitials, r²SCAN missed 13 in covalent semiconductors, mostly silicon, by 0.11 eV on average (at worst 0.75 too low); 5 of H, Li and He in TiO₂, SnO₂ and In₂O₃ by 0.42 eV on average (at worst 1.15 too low); and 10 loosely measured ones, most in nitrides, by 0.43 eV on average (at worst 1.15 too low). HSE06 did about as well. None was of a halogen or in HfO₂, ZrO₂ or Al₂O₃, and a measured barrier can include trapping or be along a harder direction. The search can miss a lower form or path. A second one, with other random starts and twice the effort, moved 3 of 97 barriers by over 0.1 eV. VASP, on the same structures, came within 0.02 eV of 18 r²SCAN barriers of closed-shell defects in hosts with a gap, on average, and 0.11 at worst.", "doubts": ["Some of these results are doubtful; see the notes after them."], "migration_barrier_eV": {"r2SCAN": 1.93, "HSE06": 1.82}, "r2SCAN_barrier_is_for_travel": "in all three dimensions", "directions": {"about": "These are r²SCAN's as relaxed, and those by extent count from form A. Directions and planes are in the conventional cell, and stand for their equivalents, which together may span more dimensions than one path does. All but the lowest had a lighter search, and so are upper bounds.", "r2SCAN_barriers_by_extent_of_travel_eV": {"in all three dimensions": 1.95}}, "path": {"about": "Structures and energies here are r²SCAN's as relaxed, before the final single points, and energies count from form A. A letter stands for all of a form's copies by symmetry, and a hop may be taken either way. Up to five of the lowest forms are listed, with those on the path. Other atoms than those named may lie well off their sites.", "forms": {"A": {"r2SCAN_energy_eV": 0.0, "is": "Mn between the sites. Nearest to the guest are 4 B at 1.80 to 1.87 Å and 6 N at 1.90 to 2.06 Å."}, "B": {"r2SCAN_energy_eV": 0.76, "is": "Mn between the sites. Nearest to the guest are 1 N at 1.61 Å, 3 B at 1.83 to 1.85 Å and 3 N at 1.92 to 1.95 Å."}, "C": {"r2SCAN_energy_eV": 1.04, "is": "Mn between the sites. Nearest to the guest are 4 N at 1.71 to 1.90 Å, 3 B at 1.86 to 1.88 Å and 1 B at 2.14 Å."}, "D": {"r2SCAN_energy_eV": 1.13, "is": "Mn between the sites. Nearest to the guest are 4 N at 1.80 to 1.93 Å, 3 B at 1.89 Å and 3 B at 2.12 Å."}, "E": {"r2SCAN_energy_eV": 1.32, "is": "Mn between the sites. Nearest to the guest are 4 N at 1.80 to 1.93 Å, 3 B at 1.89 to 1.90 Å and 3 B at 2.11 to 2.12 Å."}}, "hops": [{"hop": 1, "between": ["A", "D"], "largest_moves": "Mn by 1.2 Å", "r2SCAN_energies_along_it_eV": [0.0, 0.12, 0.45, 1.95, 1.13], "is_the_highest": true, "its_moments_or_occupations_change_on_the_way": true}, {"hop": 2, "between": ["C", "D"], "largest_moves": "Mn by 0.4 Å", "r2SCAN_energies_along_it_eV": [1.04, 1.11, 1.2, 1.19, 1.13]}], "a_sequence_of_hops_that_repeats": [1, 2, 2, 1], "at_the_highest_saddle": "Nearest to the guest are 3 N at 1.83 to 1.85 Å and 3 B at 1.83 to 1.85 Å."}, "other_spins_with_energies_over_this_lowest_form": [{"unpaired_electrons": 3, "lowest_form_eV": {"r2SCAN": 0.5, "HSE06": 0.46}, "top_of_its_path_eV": {"r2SCAN": 1.6, "HSE06": 1.38}}], "r2SCAN_as_relaxed_by_sites_in_the_supercell_eV": {"128": 2.02, "432": 1.95, "128, for the larger cell's form and saddle": 1.99}, "structures": {"about": "The cells are the host's r²SCAN ones. The atoms are those within 4.5 Å of the guest, in Å from it, as r²SCAN relaxed them. The saddle needn't lie beside the lowest form.", "space_group": "F-43m (216)", "conventional_cell_ang": [[3.61, 0.0, 0.0], [0.0, 3.61, 0.0], [0.0, 0.0, 3.61]], "supercell_ang": [[0.0, 10.829, 10.829], [10.829, 0.0, 10.829], [10.829, 10.829, 0.0]], "lowest_form": ["Mn 0.00 0.00 0.00", "B -1.13 -1.13 -0.81", "B 1.26 -0.65 1.11", "B -0.65 1.26 1.11", "B 1.11 1.12 -1.01", "N -1.90 -0.09 -0.07", "N -0.09 -1.90 -0.07", "N 0.23 0.23 -1.89", "N 0.16 0.17 1.95", "N 2.04 0.17 0.05", "N 0.17 2.05 0.05", "B 0.95 -2.62 -0.90", "B -2.62 0.96 -0.89", "B -0.84 -2.66 0.94", "B -2.66 -0.84 0.94", "B -0.80 -0.79 2.75", "B 1.03 -0.77 -2.69", "B -0.77 1.03 -2.69", "N -1.71 -1.71 1.84", "B 2.84 -0.79 -0.87", "B -0.79 2.85 -0.87", "N 1.90 -1.68 -1.76", "N -1.68 1.90 -1.76", "N -1.79 -1.79 -1.89", "B 1.07 1.07 2.79", "N 1.95 -1.70 1.86", "N -1.70 1.96 1.86", "B 2.88 1.07 0.94", "B 1.07 2.89 0.94", "N 1.95 1.96 1.85", "N 1.99 1.99 -1.81", "B -0.81 -2.63 -2.72", "B -2.64 -0.81 -2.72", "B -2.67 -2.67 -0.89", "B 1.01 -2.60 2.74", "B -2.60 1.01 2.74", "B 2.83 -2.60 0.92", "B -2.60 2.83 0.92", "N 0.11 -1.69 -3.59", "N -1.69 0.11 -3.59", "N -1.75 -3.56 0.03", "N -3.56 -1.75 0.03", "N 0.10 -3.51 1.84", "N -3.52 0.10 1.84", "N 0.09 -3.54 -1.82", "N 1.90 -3.49 0.03", "N -3.54 0.09 -1.82", "N -3.49 1.90 0.03", "N 0.11 -1.69 3.64", "N -1.69 0.12 3.64", "B 2.86 -0.78 2.77", "B -0.78 2.86 2.77", "B 2.85 1.03 -2.71", "B 1.03 2.85 -2.71", "N 3.73 -1.69 0.03", "N 1.94 0.12 -3.61", "N 0.12 1.95 -3.61", "N -1.69 3.74 0.03", "N 3.74 0.12 -1.79", "B 2.86 2.86 -0.88", "N 0.12 3.74 -1.79", "N 1.95 0.13 3.66", "N 0.13 1.95 3.66", "N 3.75 0.13 1.85", "N 0.13 3.75 1.85", "N 3.76 1.95 0.03", "N 1.95 3.76 0.03"], "highest_saddle": ["Mn 0.00 0.00 0.00", "N 0.69 0.36 1.65", "B -0.80 1.61 0.33", "B 1.62 -0.37 0.77", "N -1.66 0.67 -0.41", "N 0.37 -1.67 -0.70", "B -0.36 -0.79 -1.63", "B 1.32 1.32 -1.35", "N -1.34 -1.34 1.31", "N 0.38 2.28 -0.47", "N 2.28 0.44 -0.40", "N 0.44 0.37 -2.31", "B -0.39 -0.48 2.33", "B -2.35 -0.40 0.44", "B -0.47 -2.35 0.37", "B 1.40 1.38 2.36", "N -1.45 2.32 1.42", "N 2.33 -1.45 1.42", "B 1.38 -2.38 -1.42", "B -2.39 1.39 -1.41", "N -1.44 -1.44 -2.35", "B 1.32 3.14 0.47", "B 3.14 -0.50 -1.34", "B -0.49 1.31 -3.17", "N -1.36 0.44 3.16", "N 2.25 2.25 1.37", "B 3.17 1.36 0.48", "N 0.44 -3.19 1.33", "B -0.50 3.16 -1.39", "N -1.40 2.25 -2.29", "N -3.19 -1.36 -0.47", "N 2.26 -1.40 -2.27", "B -2.30 1.34 2.28", "B 1.36 -0.51 -3.20", "B 1.35 -2.31 2.28", "N 0.45 -1.42 3.20", "B -2.30 -2.30 -1.37", "N -3.22 0.45 1.38", "N -1.41 -3.23 -0.48", "N 2.22 2.21 -2.25", "B -2.26 -2.27 2.24", "B -0.48 3.16 2.28", "N 0.44 2.26 3.20", "B 3.17 -2.32 0.46", "N 2.27 -3.22 -0.46", "B -2.31 -0.48 -3.19", "N -3.22 0.43 -2.30", "B 3.20 -0.48 2.32", "B -2.35 3.19 0.45", "N 2.31 0.44 3.24", "B -0.48 -2.35 -3.22", "N -3.27 2.30 -0.47", "N 0.44 -3.27 -2.33", "N 0.42 4.04 1.36", "N 4.05 -1.39 -0.44", "N 4.06 0.43 1.38", "B -0.46 1.34 4.07", "N -1.40 4.05 -0.46", "N -1.39 0.42 -4.07", "B 1.34 -4.10 0.44", "B 1.36 -0.48 4.09", "N 0.43 -1.41 -4.08", "B -4.10 -0.47 -1.37", "B -4.12 1.36 0.45", "B -0.48 -4.12 -1.39"]}, "notes_on_the_results": {"doubts": ["If the spin changes on the way, to 3 unpaired electrons, the barrier in r²SCAN could be as low as 1.60 eV. The crossing between the spins wasn't calculated.", "If the spin changes on the way, to 3 unpaired electrons, the barrier in HSE06 could be as low as 1.38 eV. The crossing between the spins wasn't calculated."]}, "warnings_in_any_run_including_those_set_aside": {"cutoff_below_recommended": "The cutoff of 420 eV is below the recommended 500 eV.", "changed_orbitals": "An atom's p, d or f electrons moved to other orbitals or atoms between two SCF runs.", "lost_moment": "An atom or the cell lost its initial magnetic moment.", "changed_spin": "The magnetic moment of an atom or the cell changed by 0.0 Bohr magnetons between two SCF runs.", "neb_electronic_states": "The barrier may be based on energies from two different electronic states.", "neb_end_point": "The first end point is at least 0.079 eV higher than another geometry on the same side of the energy maximum, so the barrier from this end point is underestimated.", "barrier_in_doubt": "Irregular forces or failed SCFs left it unclear whether the highest-energy image is a first-order saddle point."}, "run_times": ["a first look at one charge, with several r²SCAN relaxations side by side, in our DFT code (129 atoms): 248 s on 16 vCPUs (AMD EPYC).", "a stretch of the search, which is many r²SCAN relaxations and elastic bands, in our DFT code, 10 runs (129 to 433 atoms): 367 to 8,435 s each on 16 vCPUs (AMD EPYC).", "r²SCAN single point, in our DFT code, 6 runs (129 atoms): 11 to 25 s each on 16 vCPUs (AMD EPYC).", "r²SCAN single point, at the higher cutoff and on the finer mesh, in our DFT code, 7 runs (433 atoms): 89 to 303 s each on 16 vCPUs (AMD EPYC).", "relaxations in r²SCAN and then in HSE06, in our DFT code, 3 runs (129 atoms): 130 to 199 s each on 16 vCPUs (AMD EPYC).", "elastic bands in r²SCAN and then in HSE06, with their ends' relaxations, in our DFT code, 4 runs (129 atoms): 999 to 2,110 s each on 16 vCPUs (AMD EPYC).", "HSE06 single point, in our DFT code, 2 runs (129 atoms): 71 to 140 s each on 16 vCPUs (AMD EPYC)."]}